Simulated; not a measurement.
{"material": "amorphous Zr₆₇Ni₂₆Al₇", "nominal_atomic_percent": {"Al": 7.0, "Ni": 26.0, "Zr": 67.0}, "how_its_cells_were_made": "The learned potential PET-MAD-S 1.6 cooled 6 melts of about 100 atoms (starting temperature 2100 to 2300 K) at 23 to 25 K/ps, with its pressure corrected to DFT's, to 45% of their starting temperature, and then to 300 K in a few ps. VASP, in r²SCAN at one k-point, without spin, then relaxed each glass's atoms and volume at 0 K. So fast a quench leaves more disorder than a real glass has, and the composition may really crystallise or unmix.", "cells": 6, "density": {"method": "The volume that VASP's r²SCAN gave after the learned potential's quench.", "known_error": "Against 31 measured amorphous metals it was 3% high on average, and its root-mean-square error in a change was 9%.", "g_per_cm3": 6.76}, "resistivity": {"method": "Calculated by the Kubo–Greenwood formula, in r²SCAN without spin, by our plane-wave PAW DFT code, at 500 eV on a shifted 3×3×3 mesh. The formula's delta function is broadened to a half-width of 0.1 eV at 1/e of its height. The cells' conductivities are averaged over the axes and then over the cells. The structure is VASP's relaxed one, with no thermal motion, so the temperature enters only by the Fermi function. Spin–orbit coupling, localisation beyond the cell, and a real sample's impurities, voids and surfaces are left out.", "known_error": "It narrowly missed our bar on 93 measured amorphous metals with under 40% of Mn, Fe and Co. It was about 10% low on average, and the root-mean-square error of the logarithm was 26% (32% among films), against 53% for one constant. By a split made afterwards, the 71 that are based on transition metals give 21% against 28%, with 83% of clearly different pairs in the right order, where our bar is 85%. All ten that measure over 300 µΩ cm came out at 0.4 to 0.7 of that. Only one of the 93 held nitrogen, and none was a boride or phosphide of an early transition metal.", "numerical_tests": "In tests on other cells, a 4×4×4 mesh moved seven resistivities by −2 to +7%. In PBEsol, 200 atoms moved three glasses' by about 1%, and raised a better conductor's by 19%. Our own sum on VASP's matrix elements agreed within 3% in three cells, in r²SCAN and PBEsol.", "cautions": ["Some of these results are doubtful; see the notes after them."], "at_300_k_microohm_cm": 169.0, "its_standard_error_over_the_cells": 3.0, "by_cell_microohm_cm": {"1": 158.0, "2": 163.0, "3": 181.0, "4": 171.0, "5": 168.0, "6": 173.0}, "at_other_broadenings_microohm_cm": {"0.05 eV": 168.0, "0.2 eV": 162.0, "0.4 eV": 154.0}, "notes_on_the_results": {"cautions": ["In cells 4 and 6, the program found no broadening at which the conductivity is level at 300 K.", "Among the checked alloys that were calculated at 100 to 200 µΩ cm, one constant did as well as this method (22%), so a small difference from another such alloy may not be real."]}}, "thermal_conductivity": {"method": "The electrons' part is from the same Kubo–Greenwood sums, in r²SCAN without spin, by our plane-wave PAW DFT code. The vibrations' part is by the harmonic theory of Allen and Feldman, in r²SCAN without spin, by our plane-wave PAW DFT code. That relaxed the atoms of cells 1 and 2 again, and found the force constants by perturbation theory, at 500 eV and Γ with the levels smeared by 0.2 eV. They were interpolated to 4×4×4 wavevectors, and the theory's delta function was given a standard deviation of 0.47 to 0.48 meV. The structure is frozen at every temperature. Anharmonicity and the long free paths of sound waves are left out.", "known_error": "It failed our check on 17 totals from laboratories, with a root-mean-square error of the logarithm of 44%, against 42% for a guess from one resistivity for all. Without one paper's three Fe–Sn films, whose values are indirect, those are 27 and 39%. By a split made afterwards, the seven non-magnetic ones, all bulk glasses of Zr or Pd, give 9 and 15%, but are too few to judge by. The electrons' part has the resistivity's error. In five non-magnetic glasses the vibrations' part was 0.4 to 0.8 of what the measured total leaves after the Wiedemann–Franz law. Only room temperature was compared.", "cautions": ["Some of these results are doubtful; see the notes after them."], "total_at_300_k_w_per_m_k": 4.93, "electrons_part_at_300_k_w_per_m_k": 4.35, "their_lorenz_number_v2_per_k2": 2.44e-08, "vibrations_part_at_300_k_w_per_m_k": 0.58, "total_by_temperature_w_per_m_k": {"100 K": 1.93, "150 K": 2.7, "200 K": 3.45, "250 K": 4.18, "300 K": 4.93, "400 K": 6.44, "500 K": 8.0, "600 K": 9.6}, "notes_on_the_results": {"cautions": ["In cell 2, some interpolated modes away from Γ are imaginary, and are left out."]}}, "thermopower": {"method": "The same Kubo–Greenwood sums, in r²SCAN without spin, by our plane-wave PAW DFT code.", "known_error": "It isn't converged in the mesh or the broadening, and halving or doubling that flipped its sign in about a third of 270 alloys. In three papers' nine glasses, eight of them based on Ca or Ga, its sign was right, and its root-mean-square error was 4 µV/K, against 6 for guessing zero. It didn't follow their changes with composition.", "at_300_k_microvolt_per_k": 2.6, "its_standard_error_over_the_cells": 1.0, "at_other_broadenings_microvolt_per_k": {"0.05 eV": 2.1, "0.2 eV": 2.3}}, "density_of_states": {"method": "Our sums over the same levels, in r²SCAN without spin, by our plane-wave PAW DFT code, each broadened by exp(−x²/s²) with s = 0.15 eV, and counting both spins.", "known_error": "It wasn't checked against measurements. A measured Sommerfeld coefficient is larger than the bare one, by the electrons' coupling to vibrations and spins.", "at_the_fermi_level_per_ev_and_atom": 0.95, "bare_sommerfeld_coefficient_mj_per_k2_and_mole_of_atoms": 2.2, "by_depth_below_the_fermi_level_per_ev_and_atom": {"0.5 eV": 1.12, "1 eV": 1.08, "1.5 eV": 1.1, "2 eV": 1.54, "2.5 eV": 1.94, "3 eV": 1.65, "3.5 eV": 0.86, "4 eV": 0.37, "4.5 eV": 0.25, "5 eV": 0.16, "5.5 eV": 0.11, "6 eV": 0.09, "6.5 eV": 0.11, "7 eV": 0.07, "7.5 eV": 0.03, "8 eV": 0.0}}, "thermodynamics": {"method": "Our harmonic sums over the modes of cells 1 and 2, in r²SCAN without spin, by our plane-wave PAW DFT code, at constant volume and with no part for electrons or spins.", "known_error": "They weren't checked against measurements. They leave out anharmonicity, expansion, the glass transition and the configurational entropy.", "heat_capacity_j_per_g_k": {"100 K": 0.221, "150 K": 0.266, "200 K": 0.287, "250 K": 0.298, "300 K": 0.304, "400 K": 0.31, "500 K": 0.313, "600 K": 0.315}, "vibrational_entropy_at_300_k_j_per_k_and_mole_of_atoms": 37.2, "zero_point_energy_mev_per_atom": 27.3}, "run_times": ["r²SCAN ground state and Kubo–Greenwood sums in our DFT code, 6 runs (98 to 102 atoms): 341 to 466 s each on 16 vCPUs (AMD EPYC).", "r²SCAN relaxation, perturbation theory and Allen–Feldman sums in our DFT code, 2 runs (98 to 102 atoms): 3,471 to 3,655 s each on 16 vCPUs (AMD EPYC)."]}